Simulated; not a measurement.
{"formula": "Ba5InSe6", "space_group": "C2/m", "property": "magnetic ground state among collinear orders", "method": {"name": "r²SCAN+rVV10", "program": "dft", "known_error": "On insulators without a U in our tests, it told rightly whether a magnet has a net moment or is an antiferromagnet in 124 of 135, missed measured ordered moments by 0.4 μB on average, and gave an order to 9 of 22 that really have none. Its competing phases and elements may have used any of our builds. Put on one zero, their energies agreed within 0.13 meV per atom in nine of ten, but about one magnetic run in fifty ended in another state."}, "notes": ["The moments are spins alone, and a site's is that within a sphere whose radius is about 0.4 of its atom's shortest bond.", "A label such as Se1 counts that element's sites, in the structure's order."], "caution": "Some of these results are doubtful; see the notes after them.", "values": {"magnetic_order": "antiferromagnetic", "kind_of_order_is_decided_in_this_method": true, "net_moment_μB_per_formula_unit": 0.0, "site_moments_μB": {"In": [0.28, -0.28], "Se1": [0.05, -0.05], "Se2": [0.06, -0.06]}, "list_of_orders": [{"order": "the ground state's order (spins opposed in 1/3 of the In–In pairs at 7.97 Å)", "energy_meV_per_magnetic_atom": -9.5}, {"order": "spins opposed in all of the In–In pairs at 7.97 Å", "energy_meV_per_magnetic_atom": -8.7}, {"order": "spins opposed in 2/3 of the In–In pairs at 7.97 Å", "energy_meV_per_magnetic_atom": -0.6}, {"order": "parallel spins", "energy_meV_per_magnetic_atom": 0}]}, "structure": {"cell": {"a": 7.974, "b": 13.807, "c": 7.969, "beta": 109.51}, "sites": [["Ba", "2a", 0, 0, 0], ["Ba", "4g", 0, 0.3332, 0], ["Ba", "4h", 0, 0.1665, 0.5], ["In", "2d", 0, 0.5, 0.5], ["Se", "4i", 0.2606, 0, 0.7427], ["Se", "8j", 0.2411, 0.3397, 0.7425]], "relaxed_in": "r²SCAN+rVV10", "starting_structure": "a calculated one from the Alexandria database"}, "ground_state": {"method": "r²SCAN+rVV10", "program": "dft", "energy_above_hull_meV_per_atom": 99}, "notes_on_the_results": {"notes": ["By their coarse meshes of k-points, the list's energies can be several meV off.", "Spins are opposed in 1/4 of the In–In pairs at 7.97 Å and in all at 9.20 Å. The spins form alternating (001) layers, 7.5 Å apart. With its spins parallel, the net moment is 0.98 μB per formula unit, which counts the spin outside the spheres too.", "This is the lowest state found from seven collinear starts. The list's distances and energies, per In, are from rougher runs with fewer k-points, on the structure relaxed from parallel spins. With the full k-points, and relaxed only where that promised a gain, this state lies 10.5 meV per In below parallel spins. Relaxing this order promised next to no gain, so its structure is the one to which the parallel start relaxed. The list leaves out the state without moments, which lies at +38. In the list, the states at −0.6 and 0 are metals.", "In r²SCAN+rVV10, a gap as narrow as this crystal's is often half the real one, or less."]}}